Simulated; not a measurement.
{"series": "Interstitial Si at the dislocations of Si", "what_changes": "the dislocation", "about": "These values are gathered from the members' own records, and the series may have further members that aren't given here. A pair of members is compared in the methods that have both. The methods disagree on it if two put it in opposite orders, each by more than any stated margin, and it's otherwise too close to tell if one is within that margin. Signs are counted likewise. A percentage is null where the mean size is within the margin. Agreement between methods doesn't show that they're right.", "quantities": [{"quantity": "the binding energy at the best place found, with the Fermi level at mid-gap unless a note says otherwise, in eV (positive for attraction)", "methods_and_checks": ["Plane-wave PAW DFT, on periodic arrays of dislocations 1 to 4 nm apart. r²SCAN relaxed the structures, and the other methods are single points. This kind of calculation missed its small check against measurements. In Si, r²SCAN binds neutral O 44% and neutral B 90% more strongly than measured, and neutral Au 53% more weakly, though measurements average over sites. A weaker check of sites, mostly against images of nitride alloys, passed with 9 of 10: in eight cases in GaN, AlN and diamond (four from one experiment) r²SCAN puts the solute on the observed side of the core, as its size alone would, and in GaN it picks the dislocation that gathers more Al, but not the one that gathers more Mg. Binding energies in other hosts, and the charge levels, are unchecked."], "members": [{"member": "30° Shockley partial", "note": "Its charge is 0 at the core and +2 in the perfect crystal.", "r²SCAN": 1.52, "HSE06": 1.49, "dielectric-dependent r²SCAN hybrid": 1.58}, {"member": "90° Shockley partial (double period)", "note": "Its charge is 0 at the core and +2 in the perfect crystal.", "r²SCAN": 2.04, "HSE06": 2.0, "dielectric-dependent r²SCAN hybrid": 2.12}, {"member": "90° Shockley partial (single period)", "note": "Its charge is 0 at the core and +2 in the perfect crystal. Its record lists doubts.", "r²SCAN": 2.03, "HSE06": 1.99, "dielectric-dependent r²SCAN hybrid": 2.09}, {"member": "Frank partial of interstitial type", "note": "Its charge is 0 at the core and +2 in the perfect crystal.", "r²SCAN": 2.8, "HSE06": 2.82, "dielectric-dependent r²SCAN hybrid": 2.92}, {"member": "Frank partial of vacancy type", "note": "Its charge is 0 at the core and +2 in the perfect crystal. Its record lists doubts.", "r²SCAN": 2.82, "HSE06": 2.82, "dielectric-dependent r²SCAN hybrid": 2.93}, {"member": "perfect 60° dislocation (glide set)", "note": "Its charge is 0 at the core and +2 in the perfect crystal. In r²SCAN the clean cell would itself take up charge at that Fermi level, so the neutral line isn't the true reference there.", "r²SCAN": 2.21, "HSE06": 2.12, "dielectric-dependent r²SCAN hybrid": 2.26}, {"member": "Lomer edge dislocation", "note": "Its charge is 0 at the core and +2 in the perfect crystal. Its record lists doubts.", "r²SCAN": 2.0, "HSE06": 2.0, "dielectric-dependent r²SCAN hybrid": 2.08}, {"member": "perfect screw dislocation (glide set)", "note": "Its charge is 0 at the core and +2 in the perfect crystal. Its record lists doubts.", "r²SCAN": 2.5, "HSE06": 2.48, "dielectric-dependent r²SCAN hybrid": 2.57}], "agreement": {"margin": 0.03, "all methods": {"on_each_member's_sign": {"agree": 8, "disagree": 0}, "on_each_pair's_order": {"agree": 24, "disagree": 0, "too_close_to_tell": 4}}, "HSE06 against r²SCAN": {"on_each_member's_sign": {"agree": 8, "disagree": 0}, "on_each_pair's_order": {"agree": 24, "disagree": 0, "too_close_to_tell": 4}, "mean_difference": -0.025, "mean_absolute_difference_as_percent_of_the_mean_size": 1.3, "mean_absolute_difference_in_changes_between_members_as_percent_of_their_mean_size": 7.5}, "dielectric-dependent r²SCAN hybrid against r²SCAN": {"on_each_member's_sign": {"agree": 8, "disagree": 0}, "on_each_pair's_order": {"agree": 25, "disagree": 0, "too_close_to_tell": 3}, "mean_difference": 0.0788, "mean_absolute_difference_as_percent_of_the_mean_size": 3.5, "mean_absolute_difference_in_changes_between_members_as_percent_of_their_mean_size": 5.5}}}]}